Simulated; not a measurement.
{"title": "Cl* + H* → HCl(g), at two bonded surface atoms (Ga–Cl and N–H) on GaN(11-20)", "sort": "recombinative desorption", "process": "epitaxy on GaN from the vapour, or its doping, pretreatment or contamination", "equation": "Cl* + H* → HCl(g)", "surface": "GaN(11-20): the unreconstructed a-plane. It is clean but for the reacting site. The site is two bonded surface atoms (Ga and N), of which the first bears Cl and the second H. In the equation, * marks a group on the surface.", "series": [{"series": "recombinative desorption, as the reaction changes (crystal: GaN; face: (11-20); cover of the other sites: none; site: two bonded surface atoms)", "what_changes": "the reaction", "here": "Cl* + H* → HCl(g), at two bonded surface atoms (Ga–Cl and N–H)"}, {"series": "recombinative desorption, as the face changes (reaction: Cl* + H* → HCl(g); crystal: GaN; cover of the other sites: none; at two bonded surface atoms (Ga–Cl and N–H))", "what_changes": "the face", "here": "(11-20)"}, {"series": "recombinative desorption, as the crystal changes (reaction: Cl* + H* → HCl(g); face: (11-20); cover of the other sites: none; site: two bonded surface atoms)", "what_changes": "the crystal", "here": "GaN, at two bonded surface atoms (Ga–Cl and N–H)"}], "method": {"slab": "The slab has 5 atomic layers, and was built at the bulk's r²SCAN+rVV10 lattice constants. Its lowest layer is held, as is the underside's ending of H. The top's reconstruction and cover were chosen, and weren't tested against others. For this record DFT relaxed all but the 32 held atoms of the slab's 98 (Ga₄₀N₄₀H₁₇Cl), in a periodic cell of 11.01 by 10.35 Å at 90° (1.14 nm²) that is 22.5 Å high.", "dft": "Plane-wave PAW DFT in our DFT code, with a cutoff of 510 eV (around which the plane waves fade out), a 2×2 mesh of k-points shifted from Γ by 0.5 and 0.5 of a step, Gaussian smearing of 0.02 eV and a dipole correction. Each gas is one molecule in a box, at the same cutoff. Structures were converged on r²SCAN+rVV10's own forces, to 0.03 eV/Å unless a doubt says otherwise, by our optimiser, in which a learned potential only chooses the next point. Each energy is then a single point with a search for lower electronic states, magnetic ones included. The values in HSE06-D3(BJ), rev-vdW-DF2, RPBE and ωB97M-V are such single points on r²SCAN+rVV10's structures, and not those methods' own minima or saddles. RPBE has no dispersion term, so can put a state that dispersion binds, as it does a large adsorbed molecule, far too high.", "search": "Paths were searched with the potential PET-MAD (PET-MAD-S 1.6, learned from r²SCAN without spin), with D3(BJ) added. From 1 choice of reacting atoms it relaxed 80 poses with the bonds half made, tried to climb from 1 of them to saddles, and drove the bonds from 10 other starts, and found 10 paths, repeats included. One of the lowest paths was then tried in DFT. Each saddle has a negative curvature in DFT, and was followed down on both sides. A lower path, or another reaction altogether, may exist.", "zero_point_terms": "They are harmonic, from the vibrations of 8 atoms at and around the reacting bonds, with all the others held. Each is for r²SCAN+rVV10's own states, and needn't suit a method whose value is between others. ", "warnings": "The optimiser's points go through the program's interface for dynamics, which can warn of a trajectory's energy whenever the search jumps to an unrelated structure. A real change of electronic state at a given structure shows against its single point, and is then listed as a doubt."}, "known_errors": ["This sort of step missed our check against measurements. Against 6 measured barriers to the desorption of H₂ from Si, Ge and diamond, and of HCl and HBr from Ge, with zero-point terms added and the lowest of our mechanisms for each, r²SCAN+rVV10 was off by 0.33 eV on average (15% of their mean size), and too high in 4. On the same structures the error was 0.34 eV (15%) in HSE06-D3(BJ), 0.43 eV (19%) in rev-vdW-DF2, 0.49 eV (21%) in RPBE. Of 8 differences over 0.3 eV between those cases, r²SCAN+rVV10 had the right sign in 8, and was off by 0.63 eV (39%) on average. Most of the references rest on desorption peaks with an assumed prefactor, and are uncertain by about 15%. The largest misses, on diamond, are each for one mechanism. ", "In 94 random steps of this kind, a second search with two to four times the tries found a path more than 0.1 eV lower, or one with no barrier, in 6, where barriers averaged 1.0 eV. Six slower ones hadn't ended, and neither search can find a mechanism that wasn't among its routes.", "On our structures, mostly of non-metals, VASP's single points repeated 133 of r²SCAN+rVV10's barriers to 0.008 eV on average (1% of their mean size), and 159 reaction energies to 0.012 eV (1%). A finer k-mesh moved such values by under 0.01 eV on average (under 1%), and by 0.17 eV at most.", "Energies are electronic ones, extrapolated to no smearing, with no zero-point, thermal or entropy terms and no spin–orbit coupling. They hold for this slab and coverage, and the slab's size wasn't varied for this case."], "doubts": ["Some of these results are doubtful; see the notes after them."], "reacting_bonds": {"site_and_mechanism": "the two groups join and leave", "bonds_to_form": ["Cl98–H97"], "bonds_to_break": ["N7–H97"], "bonds_free_to_break_or_stay": ["Ga10–Cl98"]}, "outcome": "One saddle was found on the path. The path's largest rise is from intermediate 1 to the products apart.", "values": [{"quantity": "barrier, for a part of the step"}, {"quantity": "reverse barrier, for a part of the step, with further reactions"}, {"quantity": "largest rise, with further reactions"}, {"quantity": "reaction energy", "definition": "The energy of the products apart less that of the surface before the step. It's negative where the step releases energy. The surface after is the lowest of 2 relaxed forms.", "eV": {"r²SCAN+rVV10": 2.43, "HSE06-D3(BJ)": 2.49, "rev-vdW-DF2": 2.17, "RPBE": 1.76, "ωB97M-V": 2.45}, "agreement": "The slab's 4 methods with dispersion agree on the sign, and span 0.32 eV, or 13% of r²SCAN+rVV10's value. RPBE, without dispersion, has the same sign as r²SCAN+rVV10.", "zero_point_term_to_add_eV": {"r²SCAN+rVV10": -0.16}}, {"quantity": "reaction energy before anything leaves", "definition": "The energy of the path's end less that of the surface before the step.", "eV": {"r²SCAN+rVV10": 1.96, "HSE06-D3(BJ)": 2.03, "rev-vdW-DF2": 1.81, "RPBE": 1.81, "ωB97M-V": 2.0}, "agreement": "The slab's 4 methods with dispersion agree on the sign, and span 0.22 eV, or 11% of r²SCAN+rVV10's value. RPBE, without dispersion, has the same sign as r²SCAN+rVV10.", "zero_point_term_to_add_eV": {"r²SCAN+rVV10": -0.11}}, {"quantity": "desorption energy of what leaves", "definition": "The energy of the products apart less that of the path's end. It includes the surface's relaxation afterwards, and no barrier to it was searched for.", "eV": {"r²SCAN+rVV10": 0.46, "HSE06-D3(BJ)": 0.46, "rev-vdW-DF2": 0.36, "RPBE": -0.05, "ωB97M-V": 0.45}, "agreement": "The slab's 4 methods with dispersion agree on the sign, and span 0.10 eV, or 22% of r²SCAN+rVV10's value. RPBE, without dispersion, has the opposite sign to r²SCAN+rVV10.", "zero_point_term_to_add_eV": {"r²SCAN+rVV10": -0.05}}], "notes": ["Where two minima follow each other on the path, the saddle between them wasn't located. They can differ in conformation or in bonding.", "No rate is given, since the barrier or the vibrations that were calculated don't support one."], "states": {"about": "All of these are r²SCAN+rVV10's, unless a key names another method. An atom's number is its place in the cell, and a bonded neighbour is any atom within about 1.3 times the sum of the covalent radii, which at a saddle can be a mere contact. Energies count from the surface before the step, with any arriving gas far away. An imaginary wavenumber is from DFT's curvature along a direction that the optimiser's model gave, so its size is a lower limit. Stiff vibrations are the harmonic ones above 1300 cm⁻¹, of the atoms around the reacting bonds alone. A slab's gap and edges are those of the whole thin slab at its k-points, surface states and underside included, so they aren't the material's own. Those points omit Γ, so they can overstate even the slab's gap, and serve only to compare states. Where a molecule has no bound empty level, its LUMO is a state of its box. The dipole is the whole cell's, and is positive where its positive end is on top.", "in_order": [{"state": "the surface before the step", "is": "a minimum", "energy_eV": 0.0, "lengths_Å": {"Cl98–H97": 3.28, "N7–H97": 1.02, "Ga10–Cl98": 2.17}, "stiff_vibrations_per_cm": [3461], "bonded_neighbours_Å": {"N7": "H97 1.02, Ga5 1.90, Ga25 1.96, Ga10 2.02", "Ga10": "N12 1.86, N24 1.97, N7 2.02, Cl98 2.17", "H97": "N7 1.02", "Cl98": "Ga10 2.17"}, "bader_charges_e": {"N7": -1.47, "Ga10": 1.68, "H97": 0.38, "Cl98": -0.64}, "gap_eV": {"r²SCAN+rVV10": 2.84, "HSE06-D3(BJ)": 3.72}, "band_edges_from_the_vacuum_eV": {"r²SCAN+rVV10": {"highest_filled": -6.29, "lowest_empty": -3.45}, "HSE06-D3(BJ)": {"highest_filled": -6.78, "lowest_empty": -3.06}}, "dipole_e_Å": -0.2}, {"state": "the path's start", "is": "a minimum", "energy_eV": 0.0, "lengths_Å": {"Cl98–H97": 3.28, "N7–H97": 1.02, "Ga10–Cl98": 2.17}}, {"state": "the saddle", "is": "a saddle", "energy_eV": 2.02, "lengths_Å": {"Cl98–H97": 1.31, "N7–H97": 2.22, "Ga10–Cl98": 2.63}, "angles_deg": {"N7–H97–Cl98": 127, "Ga10–Cl98–H97": 69}, "imaginary_wavenumber_per_cm": 47, "stiff_vibrations_per_cm": [2621], "bonded_neighbours_Å": {"N7": "Ga5 1.84, Ga10 1.88, Ga25 1.92", "Ga10": "N12 1.84, N7 1.88, N24 1.92, Cl98 2.63", "H97": "Cl98 1.31", "Cl98": "H97 1.31, Ga10 2.63"}, "bader_charges_e": {"N7": -1.6, "Ga10": 1.61, "H97": 0.35, "Cl98": -0.33}, "gap_eV": {"r²SCAN+rVV10": 3.12, "HSE06-D3(BJ)": 3.97}, "dipole_e_Å": 0.18}, {"state": "intermediate 1", "is": "a minimum", "energy_eV": -0.01, "lengths_Å": {"Cl98–H97": 2.34, "N7–H97": 3.31, "Ga10–Cl98": 2.22}, "stiff_vibrations_per_cm": [3217], "bonded_neighbours_Å": {"N7": "Ga5 1.80, Ga25 1.89, Ga10 1.91", "Ga10": "N12 1.88, N7 1.91, N24 2.02, Cl98 2.22", "H97": "N4 1.03", "Cl98": "Ga10 2.22"}, "bader_charges_e": {"N7": -1.58, "Ga10": 1.67, "H97": 0.43, "Cl98": -0.66}, "gap_eV": {"r²SCAN+rVV10": 2.83, "HSE06-D3(BJ)": 3.69}, "dipole_e_Å": -0.18, "other_bonds_since_the_reactants": "N4–H97 formed"}, {"state": "the path's end", "is": "a minimum", "energy_eV": 1.96, "lengths_Å": {"Cl98–H97": 1.29, "N7–H97": 3.23, "Ga10–Cl98": 2.62}, "stiff_vibrations_per_cm": [2876], "bonded_neighbours_Å": {"N7": "Ga5 1.83, Ga10 1.87, Ga25 1.91", "Ga10": "N12 1.84, N7 1.87, N24 1.93, Cl98 2.62", "H97": "Cl98 1.29", "Cl98": "H97 1.29, Ga10 2.62"}, "bader_charges_e": {"N7": -1.59, "Ga10": 1.61, "H97": 0.31, "Cl98": -0.27}, "gap_eV": {"r²SCAN+rVV10": 3.11, "HSE06-D3(BJ)": 3.95}, "dipole_e_Å": 0.35}, {"state": "the surface after the step", "is": "a minimum", "bonded_neighbours_Å": {"N7": "Ga5 1.83, Ga10 1.85, Ga25 1.92", "Ga10": "N12 1.83, N7 1.85, N24 1.92"}, "bader_charges_e": {"N7": -1.58, "Ga10": 1.56}, "gap_eV": {"r²SCAN+rVV10": 3.13, "HSE06-D3(BJ)": 3.98}, "band_edges_from_the_vacuum_eV": {"r²SCAN+rVV10": {"highest_filled": -6.19, "lowest_empty": -3.05}, "HSE06-D3(BJ)": {"highest_filled": -6.61, "lowest_empty": -2.63}}, "dipole_e_Å": 0.05}, {"state": "the leaving gas", "is": "a molecule of HCl", "lengths_Å": {"Cl98–H97": 1.28}, "stiff_vibrations_per_cm": [2971], "bonded_neighbours_Å": {"H97": "Cl98 1.28", "Cl98": "H97 1.28"}, "bader_charges_e": {"H97": 0.29, "Cl98": -0.29}, "homo_lumo_gap_eV": {"r²SCAN+rVV10": 7.77, "HSE06-D3(BJ)": 8.29}}]}, "structures": {"about": "Positions in Å of the reacting groups and the atoms that hold them, with the vacuum along +z. The slab is periodic in its plane, so two bonded atoms may be printed a cell apart. The minima and saddles are r²SCAN+rVV10's.", "the path's start": "Ga5 4.78 2.66 13.43; N7 4.60 4.54 13.62; Ga10 6.47 5.28 13.75; N12 6.42 7.14 13.63; N24 7.31 4.56 12.11; Ga25 3.65 5.22 12.04; H97 4.13 4.79 14.49; Cl98 7.19 4.54 15.66", "the saddle": "Ga5 4.77 2.73 13.42; N7 4.58 4.54 13.67; Ga10 6.29 5.31 13.50; N12 6.43 7.14 13.64; N24 7.34 4.55 12.08; Ga25 3.66 5.19 12.12; H97 5.48 4.47 15.70; Cl98 6.75 4.59 15.99", "the path's end": "Ga5 4.76 2.74 13.43; N7 4.59 4.55 13.66; Ga10 6.29 5.31 13.51; N12 6.43 7.14 13.65; N24 7.34 4.56 12.07; Ga25 3.66 5.19 12.12; H97 6.50 4.28 16.25; Cl98 7.61 4.53 15.64"}, "notes_on_the_results": {"doubts": ["By intermediate 1, N4–H97 formed too. The equation doesn't show that, and the energies include it."]}, "run_times": ["relaxations with the learned potential PET-MAD and D3(BJ) (98 atoms): 35 s on 8 vCPUs (AMD EPYC).", "search for the step's paths with the learned potential PET-MAD and D3(BJ) (98 atoms): 305 s on 16 vCPUs (Intel Xeon).", "r²SCAN+rVV10 relaxation in our DFT code, with the learned potential PET-MAD choosing the steps, 3 runs (96 to 98 atoms): 60 to 132 s each on 16 vCPUs (AMD EPYC, Intel Xeon).", "r²SCAN+rVV10 single point in our DFT code, with a search for lower electronic states, 8 runs (96 to 98 atoms): 67 to 265 s each on 16 vCPUs (AMD EPYC, AMD EPYC 9755, Intel Xeon).", "r²SCAN+rVV10 search for saddles and their ends in our DFT code, with the learned potential PET-MAD choosing the steps (98 atoms): 7,424 s on 16 vCPUs (Intel Xeon).", "r²SCAN+rVV10 relaxation of a molecule in our DFT code, with the learned potential PET-MAD choosing the steps (2 atoms): 64 s on 8 vCPUs (Intel Xeon).", "r²SCAN+rVV10 single point of a molecule in our DFT code, with a search for lower electronic states (2 atoms): 46 s on 8 vCPUs (Intel Xeon).", "rev-vdW-DF2 single point of a molecule in our DFT code, with a search for lower electronic states (2 atoms): 15 s on 8 vCPUs (AMD EPYC).", "RPBE single point of a molecule in our DFT code, with a search for lower electronic states (2 atoms): 8 s on 8 vCPUs (AMD EPYC).", "HSE06-D3(BJ) single point of a molecule in our DFT code, with a search for lower electronic states (2 atoms): 14 s on 8 vCPUs (AMD EPYC).", "ωB97M-V single point of a molecule in our DFT code, with a search for lower electronic states (2 atoms): 32 s on 8 vCPUs (AMD EPYC).", "rev-vdW-DF2 single point in our DFT code, with a search for lower electronic states, 2 runs (98 atoms): 95 to 178 s each on 16 vCPUs (AMD EPYC 9755, Intel Xeon Platinum 8259CL).", "RPBE single point in our DFT code, with a search for lower electronic states, 2 runs (98 atoms): 103 to 506 s each on 16 vCPUs (AMD EPYC 9755, Intel Xeon).", "HSE06-D3(BJ) single point in our DFT code, with a search for lower electronic states, 2 runs (98 atoms): 19 to 42 s each on one H100.", "ωB97M-V single point in our DFT code, with a search for lower electronic states, 2 runs (98 atoms): 49 to 51 s each on one H100.", "rev-vdW-DF2 single points on 3 structures in our DFT code, with a search for lower electronic states (98 atoms): 204 s on 16 vCPUs (Intel Xeon).", "RPBE single points on 3 structures in our DFT code, with a search for lower electronic states (98 atoms): 867 s on 16 vCPUs (Intel Xeon).", "HSE06-D3(BJ) single points on 3 structures in our DFT code, with a search for lower electronic states (98 atoms): 55 s on one H100.", "ωB97M-V single points on 3 structures in our DFT code, with a search for lower electronic states (98 atoms): 127 s on one H100.", "r²SCAN+rVV10 force constants by finite differences in our DFT code, 5 runs (96 to 98 atoms): 478 to 959 s each on 16 vCPUs (AMD EPYC, AMD EPYC 9755, Intel Xeon, Intel Xeon 6975P-C).", "r²SCAN+rVV10 force constants by finite differences in our DFT code (2 atoms): 26 s on 8 vCPUs (AMD EPYC)."]}